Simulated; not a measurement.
{"series": "A molecule breaks one of a surface atom's bonds (the etchant: HF; the surface: Si(100)-(2×1), with one H on each dimer atom; the site: 1; the bond: to *SiH (a dimer bond); the atom's end groups: H; the atom's bonds to the solid: 3)", "what_changes": "the proton's relay", "about": "These values are gathered from the members' own records, and the series may have further members that aren't given here. A pair of members is compared in the methods that have both. The methods disagree on it if two put it in opposite orders, each by more than any stated margin, and it's otherwise too close to tell if one is within that margin. Signs are counted likewise. A percentage is null where the mean size is within the margin. Agreement between methods doesn't show that they're right.", "quantities": [{"quantity": "the barrier from the lowest earlier minimum on the surface to the saddle, in eV", "methods_and_checks": ["Plane-wave PAW DFT on slabs in the DFT code, with no zero-point terms. A learned potential proposed the structures, r²SCAN+rVV10 converged them, and any other method is a single point on those. Where 17 saddles from the same search were set against experiments, mostly for small molecules on silicon and metals, r²SCAN+rVV10's energy from the gas was off by 0.38 eV on average (70% of their mean size), and too low in 16. Against seven measured activation energies of eliminations from silanes, halodisilanes and germanes in the gas, r²SCAN+rVV10 with zero-point terms was off by 0.18 eV on average (8%), and missed our mark on the changes between like reactions (0.28 eV off, or about 100% of their mean size). On those molecules ωB97M-V (7%) and CCSD(T) (5%) met our marks. The highest step of one atom's removal didn't predict the measured activation energies of eight whole etches of Si and SiO₂, and missed our mark. Three of those, all by halogens or their atoms, had a stage for which no path to a stable product was found, and the other five were off by 0.8 eV on average (about 80%). RPBE has no dispersion term, so can put a state that dispersion binds, as it does a large adsorbed molecule, far too high. The methods' agreement is therefore also counted without it. A value “on a cluster” is a hybrid's on the slab, corrected to the named method on a cluster that is cut from it, and so isn't independent of that hybrid's."], "members": [{"member": "H₂O", "note": "Its own record lists a doubt.", "r²SCAN+rVV10": 1.26, "CCSD(T) on a cluster": 1.5, "HSE06-D3(BJ)": 1.27, "rev-vdW-DF2": 1.22, "RPBE": 1.56, "ωB97M-V": 1.36}, {"member": "none", "note": "Its own record lists a doubt.", "r²SCAN+rVV10": 1.55, "CCSD(T) on a cluster": 1.83, "HSE06-D3(BJ)": 1.61, "rev-vdW-DF2": 1.44, "RPBE": 1.5, "ωB97M-V": 1.71}], "agreement": {"margin": 0.03, "all methods but CCSD(T) on a cluster and RPBE": {"on_each_member's_sign": {"agree": 2, "disagree": 0}, "on_each_pair's_order": {"agree": 1, "disagree": 0}}, "all methods": {"on_each_member's_sign": {"agree": 2, "disagree": 0}, "on_each_pair's_order": {"agree": 0, "disagree": 1}}, "HSE06-D3(BJ) against r²SCAN+rVV10": {"on_each_member's_sign": {"agree": 2, "disagree": 0}, "on_each_pair's_order": {"agree": 1, "disagree": 0}, "mean_difference": 0.035, "mean_absolute_difference_as_percent_of_the_mean_size": 2.5, "mean_absolute_difference_in_changes_between_members_as_percent_of_their_mean_size": 17.2}, "rev-vdW-DF2 against r²SCAN+rVV10": {"on_each_member's_sign": {"agree": 2, "disagree": 0}, "on_each_pair's_order": {"agree": 1, "disagree": 0}, "mean_difference": -0.075, "mean_absolute_difference_as_percent_of_the_mean_size": 5.3, "mean_absolute_difference_in_changes_between_members_as_percent_of_their_mean_size": 24.1}, "ωB97M-V against r²SCAN+rVV10": {"on_each_member's_sign": {"agree": 2, "disagree": 0}, "on_each_pair's_order": {"agree": 1, "disagree": 0}, "mean_difference": 0.13, "mean_absolute_difference_as_percent_of_the_mean_size": 9.3, "mean_absolute_difference_in_changes_between_members_as_percent_of_their_mean_size": 20.7}, "CCSD(T) on a cluster against r²SCAN+rVV10": {"on_each_member's_sign": {"agree": 2, "disagree": 0}, "on_each_pair's_order": {"agree": 1, "disagree": 0}, "mean_difference": 0.26, "mean_absolute_difference_as_percent_of_the_mean_size": 18.5, "mean_absolute_difference_in_changes_between_members_as_percent_of_their_mean_size": 13.8}, "RPBE against r²SCAN+rVV10": {"on_each_member's_sign": {"agree": 2, "disagree": 0}, "on_each_pair's_order": {"agree": 0, "disagree": 1}, "mean_difference": 0.125, "mean_absolute_difference_as_percent_of_the_mean_size": 12.5, "mean_absolute_difference_in_changes_between_members_as_percent_of_their_mean_size": 120.7}}}, {"quantity": "the largest rise on the whole way from the reactants to the products, any desorption included, in eV", "methods_and_checks": ["Plane-wave PAW DFT on slabs in the DFT code, with no zero-point terms. A learned potential proposed the structures, r²SCAN+rVV10 converged them, and any other method is a single point on those. Where 17 saddles from the same search were set against experiments, mostly for small molecules on silicon and metals, r²SCAN+rVV10's energy from the gas was off by 0.38 eV on average (70% of their mean size), and too low in 16. Against seven measured activation energies of eliminations from silanes, halodisilanes and germanes in the gas, r²SCAN+rVV10 with zero-point terms was off by 0.18 eV on average (8%), and missed our mark on the changes between like reactions (0.28 eV off, or about 100% of their mean size). On those molecules ωB97M-V (7%) and CCSD(T) (5%) met our marks. The highest step of one atom's removal didn't predict the measured activation energies of eight whole etches of Si and SiO₂, and missed our mark. Three of those, all by halogens or their atoms, had a stage for which no path to a stable product was found, and the other five were off by 0.8 eV on average (about 80%). RPBE has no dispersion term, so can put a state that dispersion binds, as it does a large adsorbed molecule, far too high. The methods' agreement is therefore also counted without it. A value “on a cluster” is a hybrid's on the slab, corrected to the named method on a cluster that is cut from it, and so isn't independent of that hybrid's."], "members": [{"member": "H₂O", "note": "Its own record lists a doubt.", "r²SCAN+rVV10": 1.26, "CCSD(T) on a cluster": 1.5, "HSE06-D3(BJ)": 1.27, "rev-vdW-DF2": 1.22, "RPBE": 1.56, "ωB97M-V": 1.36}, {"member": "none", "note": "Its own record lists a doubt.", "r²SCAN+rVV10": 1.55, "CCSD(T) on a cluster": 1.83, "HSE06-D3(BJ)": 1.61, "rev-vdW-DF2": 1.44, "RPBE": 1.54, "ωB97M-V": 1.71}], "agreement": {"margin": 0.03, "all methods but CCSD(T) on a cluster and RPBE": {"on_each_member's_sign": {"agree": 2, "disagree": 0}, "on_each_pair's_order": {"agree": 1, "disagree": 0}}, "all methods": {"on_each_member's_sign": {"agree": 2, "disagree": 0}, "on_each_pair's_order": {"agree": 0, "disagree": 0, "too_close_to_tell": 1}}, "HSE06-D3(BJ) against r²SCAN+rVV10": {"on_each_member's_sign": {"agree": 2, "disagree": 0}, "on_each_pair's_order": {"agree": 1, "disagree": 0}, "mean_difference": 0.035, "mean_absolute_difference_as_percent_of_the_mean_size": 2.5, "mean_absolute_difference_in_changes_between_members_as_percent_of_their_mean_size": 17.2}, "rev-vdW-DF2 against r²SCAN+rVV10": {"on_each_member's_sign": {"agree": 2, "disagree": 0}, "on_each_pair's_order": {"agree": 1, "disagree": 0}, "mean_difference": -0.075, "mean_absolute_difference_as_percent_of_the_mean_size": 5.3, "mean_absolute_difference_in_changes_between_members_as_percent_of_their_mean_size": 24.1}, "ωB97M-V against r²SCAN+rVV10": {"on_each_member's_sign": {"agree": 2, "disagree": 0}, "on_each_pair's_order": {"agree": 1, "disagree": 0}, "mean_difference": 0.13, "mean_absolute_difference_as_percent_of_the_mean_size": 9.3, "mean_absolute_difference_in_changes_between_members_as_percent_of_their_mean_size": 20.7}, "CCSD(T) on a cluster against r²SCAN+rVV10": {"on_each_member's_sign": {"agree": 2, "disagree": 0}, "on_each_pair's_order": {"agree": 1, "disagree": 0}, "mean_difference": 0.26, "mean_absolute_difference_as_percent_of_the_mean_size": 18.5, "mean_absolute_difference_in_changes_between_members_as_percent_of_their_mean_size": 13.8}, "RPBE against r²SCAN+rVV10": {"on_each_member's_sign": {"agree": 2, "disagree": 0}, "on_each_pair's_order": {"agree": 0, "disagree": 0, "too_close_to_tell": 1}, "mean_difference": 0.145, "mean_absolute_difference_as_percent_of_the_mean_size": 11.0, "mean_absolute_difference_in_changes_between_members_as_percent_of_their_mean_size": 106.9}}}, {"quantity": "the saddle's energy from the gas, in eV", "methods_and_checks": ["Plane-wave PAW DFT on slabs in the DFT code, with no zero-point terms. A learned potential proposed the structures, r²SCAN+rVV10 converged them, and any other method is a single point on those. Where 17 saddles from the same search were set against experiments, mostly for small molecules on silicon and metals, r²SCAN+rVV10's energy from the gas was off by 0.38 eV on average (70% of their mean size), and too low in 16. Against seven measured activation energies of eliminations from silanes, halodisilanes and germanes in the gas, r²SCAN+rVV10 with zero-point terms was off by 0.18 eV on average (8%), and missed our mark on the changes between like reactions (0.28 eV off, or about 100% of their mean size). On those molecules ωB97M-V (7%) and CCSD(T) (5%) met our marks. The highest step of one atom's removal didn't predict the measured activation energies of eight whole etches of Si and SiO₂, and missed our mark. Three of those, all by halogens or their atoms, had a stage for which no path to a stable product was found, and the other five were off by 0.8 eV on average (about 80%). RPBE has no dispersion term, so can put a state that dispersion binds, as it does a large adsorbed molecule, far too high. The methods' agreement is therefore also counted without it. A value “on a cluster” is a hybrid's on the slab, corrected to the named method on a cluster that is cut from it, and so isn't independent of that hybrid's."], "members": [{"member": "H₂O", "note": "Its own record lists a doubt.", "r²SCAN+rVV10": 0.54, "CCSD(T) on a cluster": 0.88, "HSE06-D3(BJ)": 0.64, "rev-vdW-DF2": 0.58, "RPBE": 1.35, "ωB97M-V": 0.7}, {"member": "none", "note": "Its own record lists a doubt.", "r²SCAN+rVV10": 1.32, "CCSD(T) on a cluster": 1.64, "HSE06-D3(BJ)": 1.43, "rev-vdW-DF2": 1.25, "RPBE": 1.54, "ωB97M-V": 1.5}], "agreement": {"margin": 0.03, "all methods but CCSD(T) on a cluster and RPBE": {"on_each_member's_sign": {"agree": 2, "disagree": 0}, "on_each_pair's_order": {"agree": 1, "disagree": 0}}, "all methods": {"on_each_member's_sign": {"agree": 2, "disagree": 0}, "on_each_pair's_order": {"agree": 1, "disagree": 0}}, "HSE06-D3(BJ) against r²SCAN+rVV10": {"on_each_member's_sign": {"agree": 2, "disagree": 0}, "on_each_pair's_order": {"agree": 1, "disagree": 0}, "mean_difference": 0.105, "mean_absolute_difference_as_percent_of_the_mean_size": 11.3, "mean_absolute_difference_in_changes_between_members_as_percent_of_their_mean_size": 1.3}, "rev-vdW-DF2 against r²SCAN+rVV10": {"on_each_member's_sign": {"agree": 2, "disagree": 0}, "on_each_pair's_order": {"agree": 1, "disagree": 0}, "mean_difference": -0.015, "mean_absolute_difference_as_percent_of_the_mean_size": 5.9, "mean_absolute_difference_in_changes_between_members_as_percent_of_their_mean_size": 14.1}, "ωB97M-V against r²SCAN+rVV10": {"on_each_member's_sign": {"agree": 2, "disagree": 0}, "on_each_pair's_order": {"agree": 1, "disagree": 0}, "mean_difference": 0.17, "mean_absolute_difference_as_percent_of_the_mean_size": 18.3, "mean_absolute_difference_in_changes_between_members_as_percent_of_their_mean_size": 2.6}, "CCSD(T) on a cluster against r²SCAN+rVV10": {"on_each_member's_sign": {"agree": 2, "disagree": 0}, "on_each_pair's_order": {"agree": 1, "disagree": 0}, "mean_difference": 0.33, "mean_absolute_difference_as_percent_of_the_mean_size": 35.5, "mean_absolute_difference_in_changes_between_members_as_percent_of_their_mean_size": 2.6}, "RPBE against r²SCAN+rVV10": {"on_each_member's_sign": {"agree": 2, "disagree": 0}, "on_each_pair's_order": {"agree": 1, "disagree": 0}, "mean_difference": 0.515, "mean_absolute_difference_as_percent_of_the_mean_size": 55.4, "mean_absolute_difference_in_changes_between_members_as_percent_of_their_mean_size": 75.6}}}, {"quantity": "the adsorption energy, in eV", "methods_and_checks": ["Plane-wave PAW DFT on slabs in the DFT code, with no zero-point terms. A learned potential proposed the structures, r²SCAN+rVV10 converged them, and any other method is a single point on those. Where 17 saddles from the same search were set against experiments, mostly for small molecules on silicon and metals, r²SCAN+rVV10's energy from the gas was off by 0.38 eV on average (70% of their mean size), and too low in 16. Against seven measured activation energies of eliminations from silanes, halodisilanes and germanes in the gas, r²SCAN+rVV10 with zero-point terms was off by 0.18 eV on average (8%), and missed our mark on the changes between like reactions (0.28 eV off, or about 100% of their mean size). On those molecules ωB97M-V (7%) and CCSD(T) (5%) met our marks. The highest step of one atom's removal didn't predict the measured activation energies of eight whole etches of Si and SiO₂, and missed our mark. Three of those, all by halogens or their atoms, had a stage for which no path to a stable product was found, and the other five were off by 0.8 eV on average (about 80%). RPBE has no dispersion term, so can put a state that dispersion binds, as it does a large adsorbed molecule, far too high. The methods' agreement is therefore also counted without it. A value “on a cluster” is a hybrid's on the slab, corrected to the named method on a cluster that is cut from it, and so isn't independent of that hybrid's."], "members": [{"member": "H₂O", "note": "Its own record lists a doubt.", "r²SCAN+rVV10": -0.72, "HSE06-D3(BJ)": -0.63, "rev-vdW-DF2": -0.64, "RPBE": -0.2}, {"member": "none", "note": "Its own record lists a doubt.", "r²SCAN+rVV10": -0.23, "CCSD(T) on a cluster": -0.18, "HSE06-D3(BJ)": -0.19, "rev-vdW-DF2": -0.19, "RPBE": 0.04, "ωB97M-V": -0.21}]}, {"quantity": "the reaction energy, in eV", "methods_and_checks": ["Plane-wave PAW DFT on slabs in the DFT code, with no zero-point terms. A learned potential proposed the structures, r²SCAN+rVV10 converged them, and any other method is a single point on those. Where 17 saddles from the same search were set against experiments, mostly for small molecules on silicon and metals, r²SCAN+rVV10's energy from the gas was off by 0.38 eV on average (70% of their mean size), and too low in 16. Against seven measured activation energies of eliminations from silanes, halodisilanes and germanes in the gas, r²SCAN+rVV10 with zero-point terms was off by 0.18 eV on average (8%), and missed our mark on the changes between like reactions (0.28 eV off, or about 100% of their mean size). On those molecules ωB97M-V (7%) and CCSD(T) (5%) met our marks. The highest step of one atom's removal didn't predict the measured activation energies of eight whole etches of Si and SiO₂, and missed our mark. Three of those, all by halogens or their atoms, had a stage for which no path to a stable product was found, and the other five were off by 0.8 eV on average (about 80%). RPBE has no dispersion term, so can put a state that dispersion binds, as it does a large adsorbed molecule, far too high. The methods' agreement is therefore also counted without it. A value “on a cluster” is a hybrid's on the slab, corrected to the named method on a cluster that is cut from it, and so isn't independent of that hybrid's. A relay comes back unchanged, so it can't change this energy. Any differences here only show which forms of the surface and the product each case's search found."], "members": [{"member": "H₂O", "note": "Its own record lists a doubt.", "r²SCAN+rVV10": -1.25, "CCSD(T) on a cluster": -1.21, "HSE06-D3(BJ)": -1.08, "rev-vdW-DF2": -1.15, "RPBE": -0.75, "ωB97M-V": -1.29}, {"member": "none", "note": "Its own record lists a doubt.", "r²SCAN+rVV10": -1.25, "CCSD(T) on a cluster": -1.21, "HSE06-D3(BJ)": -1.08, "rev-vdW-DF2": -1.15, "RPBE": -0.75, "ωB97M-V": -1.29}], "agreement": {"margin": 0.03, "all methods but CCSD(T) on a cluster and RPBE": {"on_each_member's_sign": {"agree": 2, "disagree": 0}, "on_each_pair's_order": {"agree": 0, "disagree": 0, "too_close_to_tell": 1}}, "all methods": {"on_each_member's_sign": {"agree": 2, "disagree": 0}, "on_each_pair's_order": {"agree": 0, "disagree": 0, "too_close_to_tell": 1}}, "HSE06-D3(BJ) against r²SCAN+rVV10": {"on_each_member's_sign": {"agree": 2, "disagree": 0}, "on_each_pair's_order": {"agree": 0, "disagree": 0, "too_close_to_tell": 1}, "mean_difference": 0.17, "mean_absolute_difference_as_percent_of_the_mean_size": 13.6, "mean_absolute_difference_in_changes_between_members_as_percent_of_their_mean_size": null}, "rev-vdW-DF2 against r²SCAN+rVV10": {"on_each_member's_sign": {"agree": 2, "disagree": 0}, "on_each_pair's_order": {"agree": 0, "disagree": 0, "too_close_to_tell": 1}, "mean_difference": 0.1, "mean_absolute_difference_as_percent_of_the_mean_size": 8.0, "mean_absolute_difference_in_changes_between_members_as_percent_of_their_mean_size": null}, "ωB97M-V against r²SCAN+rVV10": {"on_each_member's_sign": {"agree": 2, "disagree": 0}, "on_each_pair's_order": {"agree": 0, "disagree": 0, "too_close_to_tell": 1}, "mean_difference": -0.04, "mean_absolute_difference_as_percent_of_the_mean_size": 3.2, "mean_absolute_difference_in_changes_between_members_as_percent_of_their_mean_size": null}, "CCSD(T) on a cluster against r²SCAN+rVV10": {"on_each_member's_sign": {"agree": 2, "disagree": 0}, "on_each_pair's_order": {"agree": 0, "disagree": 0, "too_close_to_tell": 1}, "mean_difference": 0.04, "mean_absolute_difference_as_percent_of_the_mean_size": 3.2, "mean_absolute_difference_in_changes_between_members_as_percent_of_their_mean_size": null}, "RPBE against r²SCAN+rVV10": {"on_each_member's_sign": {"agree": 2, "disagree": 0}, "on_each_pair's_order": {"agree": 0, "disagree": 0, "too_close_to_tell": 1}, "mean_difference": 0.5, "mean_absolute_difference_as_percent_of_the_mean_size": 40.0, "mean_absolute_difference_in_changes_between_members_as_percent_of_their_mean_size": null}}}]}